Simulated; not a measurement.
{"formula": "ZrV2", "space_group": "P6_3/mmc", "property": "surface energy and work function", "of": {"face": "(1 0 -1 1)", "terminations": ["V, with 2 V at 0.33 Å beneath it as cut", "2 V, with Zr at 0.60 Å beneath it as cut"]}, "method": {"name": "r²SCAN on a slab", "program": "dft"}, "notes": ["Those differ slightly, which adds to the error of any difference between the runs, and can by itself fail a check.", "The cut breaks 37.3 Zr–V (3.06 to 3.12 Å), 13.7 V–V (2.60 to 2.64 Å) and 5.9 Zr–Zr (3.21 Å) bonds per nm², for the two new faces together.", "The slab's two sides differ, so its energy and stress are their means, and any pair of numbers is in the order of the terminations.", "The slab is bare and stoichiometric. A learned potential (PET-OMat) chose its cut and starting positions, from which r²SCAN relaxed it, with its middle held.", "The remaining notes are on the crystal's structure and ground state.", "r²SCAN can give a metal moments that are too large, or that the real one lacks, and can choose the wrong order."], "caution": "Some of these results are doubtful; see the notes after them.", "structure": {"cell": {"a": 5.211, "c": 8.685}, "sites": [["Zr", "4f", "1/3", "2/3", 0.0649], ["V", "2a", 0, 0, 0], ["V", "6h", 0.8329, 0.6658, 0.25]], "relaxed_in": "r²SCAN", "starting_structure": "a calculated one from the Materials Project", "slab": {"atoms": 36, "thickness_A": 12.0, "surface_cell": {"a": 5.21, "b": 10.13, "gamma": 75.1}}}, "values": {"mean_surface_energy_J_per_m2": null, "work_function_eV": null}, "ground_state": {"method": "r²SCAN", "program": "dft", "energy_above_hull_meV_per_atom": 48, "magnetic_order": "ferrimagnetic", "kind_of_order_is_decided_in_this_method": false}, "notes_on_the_results": {"notes": ["The slab, or the cell that it's set against, may not have kept the crystal's state of spins and orbitals. So its figures are unreliable, and none is given as a value.", "The remaining notes are on the crystal's structure and ground state.", "The magnetic order is undecided, since the lowest states are too close to rank with confidence."], "on_the_method": {"known_error": "None applies, since it gives no value."}}, "run_times": {"this_property": ["The learned potential PET-OMat, first guess at the structure, which DFT may not use (12 atoms): 14 s on 4 vCPUs (AMD EPYC).", "The learned potential PET-OMat, screening and relaxations of candidate slabs, 3 runs (at most 96 atoms): from 37 s (1 face) to 1.9 min (12 faces) on 16 vCPUs (Intel Xeon), summing to 3.6 min.", "r²SCAN relaxation in a fixed cell, with its SCF unconverged (36 atoms, 35 k-points, spin-polarised, cell with vacuum): 10 min on 16 vCPUs (AMD EPYC).", "r²SCAN relaxation in a fixed cell (36 atoms, 35 k-points, spin-polarised, cell with vacuum, 7 steps): 65 min on 32 vCPUs (AMD EPYC).", "r²SCAN relaxation in a fixed cell, 4 runs (spin-polarised, cell with vacuum): from 55 min (36 atoms, 28 k-points, 6 steps) to 2.1 h (72 atoms, 14 k-points, 8 steps) on 16 vCPUs (AMD EPYC), summing to 5.2 h.", "r²SCAN single point, 11 runs (spin-polarised): from 25 s (12 atoms, 968 k-points) to 9.7 min (72 atoms, 33 k-points, cell with vacuum) on 16 vCPUs (AMD EPYC), summing to 47 min.", "r²SCAN relaxation in a fixed cell (24 atoms, 49 k-points, spin-polarised, cell with vacuum, 6 steps): 1.8 min on 16 vCPUs (AMD EPYC).", "Together these used 135 vCPU-hours.", "These runs were for 6 cuts of its faces together."]}}